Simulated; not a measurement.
{"formula": "Ba3NI3", "space_group": "C2/m", "property": "effective masses", "method": {"name": "r²SCAN+rVV10 without spin–orbit coupling or phonons, as the bare bands' conductivity masses, averaged over each edge's carriers at 300 K", "program": "The DFT code and BoltzTraP2 26.3.1", "known_error": "We have no test on bands as narrow as its holes', whose masses depend strongly on the functional, and whose real carriers often hop as small polarons, while in our tests the electrons' masses of 12 semiconductors were 8% off HSE06's."}, "notes": ["A carrier's mass is the harmonic mean over directions.", "The distance to the next band is the least at one k-point, among the states within 0.1 eV of the edge.", "Coordinates of k are in the reciprocal axes of the conventional cell.", "The remaining notes are on the crystal's structure and ground state.", "The gap in r²SCAN+rVV10 is typically 20 to 30% too narrow, by our tests."], "structure": {"cell": {"a": 9.543, "b": 14.145, "c": 8.577, "beta": 103.51}, "sites": [["Ba", "4i", 0.1024, 0, 0.3455], ["Ba", "8j", 0.2136, 0.3609, 0.2244], ["N", "4i", 0.1661, 0, 0.6529], ["I", "4g", 0, 0.1662, 0], ["I", "4h", 0, 0.2619, 0.5], ["I", "4i", 0.3879, 0, 0.1542]], "relaxed_in": "r²SCAN+rVV10", "starting_structure": "a calculated one from the Open Quantum Materials Database"}, "values": {"electron_mass_mₑ": 0.39, "electron_masses_by_direction_mₑ": {"at 12° from a": 0.33, "at 12° from the normal to the ab plane": 0.4, "along b": 0.47}, "electron_density_of_states_mass_mₑ": 0.38, "effective_density_of_conduction_states_at_300_K_per_cm3": 5.8e+18, "conduction_bottom_at": "Γ", "distance_to_the_next_conduction_band_eV": 0.52, "hole_mass_mₑ": 5.8, "hole_masses_by_direction_mₑ": {"at 5° from a": 3.5, "at 5° from the normal to the ab plane": 4.8, "along b": 38}, "hole_density_of_states_mass_mₑ": 5.8, "effective_density_of_valence_states_at_300_K_per_cm3": 3.5e+20, "valence_top_at": "zone-boundary point k = (0, 1, 0.5)", "distance_to_the_next_valence_band_eV": 0.0}, "ground_state": {"method": "r²SCAN+rVV10", "program": "dft", "energy_above_hull_meV_per_atom": 0, "magnetic_order": "none"}, "run_times": {"this_property": ["r²SCAN+rVV10 single point with band energies, 6 runs (14 atoms, 16 k-points): from 8 s (bands at 32 k-points) to 2.1 min (bands at 320 k-points) on 16 vCPUs, summing to 5.0 min.", "BoltzTraP2, band interpolation and Boltzmann transport (14 atoms, 8 bands, 412 irreducible k-points): 18 s on 4 vCPUs (AMD EPYC).", "Together these used 80 vCPU-minutes."]}}